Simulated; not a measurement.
{"property": "capture of carriers at a defect's level", "host": "wurtzite AlN", "formula": "AlN", "space_group": "P6_3mc", "defect": "Y on a site of Al next to a vacancy of Al", "symbol": "Y_Al–v_Al", "level": "(-1/-2)", "method": "Every value is calculated by DFT, and not measured, in our plane-wave PAW DFT code. Each is under its method's name: the screened hybrid HSE06; DD-r²SCAN, which is r²SCAN with a share of 1/ε∞ = 0.236 of unscreened exact exchange; the middle-range hybrid HISS; or plain r²SCAN, whose gap is too narrow. The cell has 160 sites, on r²SCAN's lattice, with one mean-value k-point and smooth cutoffs centred on 480 eV (HSE06 and HISS) and 510 eV (DD-r²SCAN and r²SCAN). Each charge's start came from a search of many sites, shapes and spins in r²SCAN and HSE06, on an earlier build, or from further HSE06 relaxations that bettered it. HSE06 relaxed those starts. To find two states that a downhill path joins, one charge's structure is then given the other charge and relaxed. Each method relaxed both states at those spins, and followed each along the line through the minima, with closed shells kept unpolarised. Lower electronic states were searched for at both minima's structures, and not at the other points. The points take a looser SCF tolerance than the default, which moved a test's energy by under 0.2 meV. Where the carrier leaves its orbital on the defect, the difference of the two curves is extended as a straight line. Levels have Kumagai and Oba's correction (Phys. Rev. B 89, 195205), and count from that method's own band edges. The ions beyond the cell are added, as a second vibration that a point charge displaces, to the relaxation energies, Huang–Rhys factors, light, barriers and cross-sections. Cross-sections follow Alkauskas, Yan and Van de Walle (Phys. Rev. B 90, 075202), on each method's anharmonic curves. All take HSE06's electron–phonon coupling with the bands within 26 meV of the edge, uncorrected for the cell's charge, and a point charge's Sommerfeld factor at HSE06's harmonic mean mass. That analysis is by our own code. There is no spin–orbit coupling, dispersion term, vibrational entropy or narrowing of the gap by vibrations.", "lab_check": {"result": "This kind missed most of the marks that were set before it was compared with measurements. Only its levels passed. The figures are HSE06's, mostly for Si, Ge and GaN, and no gate oxide or silicon nitride was checked.", "levels": "Passed in HSE06 and DD-r²SCAN, and missed in the other two. 55 of 57 were found, and missed by 0.13 eV on average (10% of the gap), and by up to 0.67. DD-r²SCAN's missed by 0.13, HISS's by 0.18 and r²SCAN's by 0.28. Differences within a host missed by 0.14 eV, which is 90% of their mean size, though those over 0.2 eV had the right sign in 93% of pairs. The only three in oxides (Ga₂O₃ and ZnO) were all about 0.4 eV too shallow (34 to 71% of their depth). HSE06's gaps of GaN and AlN are 8% too narrow, and the other hybrids' 5 to 16% too wide. Oxides' gaps may be further off.", "relaxation_energies": "Missed. 20 were too large by 0.17 eV on average (53% of the measured mean), as an offset and not a factor, and the other hybrids' were larger still. In GaN about 0.07 eV of that comes from how the measured ones are defined. Changes within a host were good to 28%, and those over 0.1 eV had the right sign in 96% of pairs. Ten phonon energies were 37% too low, largely as they leave out the ions beyond the cell.", "light": "Missed. All 16 energies were too low, by 0.45 eV on average (17%; DD-r²SCAN's missed by 12% and HISS's by 11%) and by up to 1.3 in ZnO, though changes over 0.2 eV within a host all had the right sign. Ten widths in GaN were within 11% on average, but their order was unreliable.", "cross_sections": "Missed badly. 30 of 44 got a value. The 16 that release under three times their relaxation energy were off by a median factor of 10, and by up to 10⁵. The other 14 were off by a median factor of about 6,000, and by up to 10¹⁰ or more, nearly all too low, as were all 7 at attractive centres.", "barriers": "Missed. The cross-sections' own had a value for only 11, which missed by 0.02 eV on average, or as much as their size. Of the 16 classical barriers on the curves, 8 were under 0.1 eV, and the rest were 0.12 to 2.3 eV. So a high barrier or a small cross-section here doesn't show that the real capture is slow."}, "known_error": "A random sample, of 69 levels of 25 defects, was repeated in HSE06 in a cell about twice as large, at one k-point. In gaps over 2 eV the levels moved by 0.3% of the gap on average, the relaxation energies by 1.5% of their mean and the barriers by 5% of theirs. In narrower gaps those were 1.3%, 7% and 27%, the last mostly in a few cases. Cross-sections typically moved under twofold, but at worst by over 10⁵ (in Ge). By the later, fuller set of those repeats, about one in nine distances between the minima, and one in seven Huang–Rhys factors, moved by 10% or more. Searching 26 crossings in all coordinates changed their barriers by about 20% of their mean, and lowered 5 by over 0.1 eV. In a small cell, VASP's HSE06 repeated 172 sums of the two relaxation energies to 0.3% of their mean in the wider gaps, and to 0.5% in the narrower. In one more it ended in another electronic state, and was 55% higher. A barrier that rests on an extended curve is rough. Searching 61 defects again, with three times the random moves, found a lower state at 7 of their 183 stable charges (4%).", "definitions": "Q is the mass-weighted distance along the straight line from the higher charge's minimum (x = 0) to the lower's (x = 1). A charge's relaxation energy is its energy at the other's structure above its own minimum. Its phonon energy is from the cell's curvature along Q about that minimum, and its Huang–Rhys factor counts the phonons in its relaxation. A barrier on the curves is the least classical energy at which the two states meet, with the carrier at its band's edge. Tunnelling or a crossing off the line can make a real activation energy far lower, and a repulsive centre's field adds to it. Marcus's is (released − λ)²/4λ, for the mean relaxation energy λ, where the two are within twofold. A capture is inverted if it releases more than the final charge's relaxation energy. Light's energies are vertical ones, between the level and that band's edge. They're given where they lie in the gap and both charges keep the carrier on the defect, and don't show that it glows. A width is at half height, for a Gaussian. It takes one vibration along the line for all those in the cell, and so is narrower than they would give wherever soft and stiff ones both take part. A cross-section is for direct capture by many phonons alone, into one final structure, and is the coefficient over √(3kT/m), with the density-of-states mass. It leaves out capture through excited or hydrogen-like states, other vibrations, Auger capture and light, so a real one can be far larger. The carrier is taken to be in its band, though many oxides trap holes by themselves. A host's atom between the sites, with an empty site beside it, has sometimes just swung aside by about 1 Å, with its bonds whole. A small v is a vacancy.", "notes_with_values_in_HSE06_unless_they_name_another_method": ["Some of these results are doubtful; see the notes after them."], "band_gap_eV": {"HSE06": 5.59, "DD-r²SCAN": 6.65, "HISS": 6.62, "r²SCAN": 4.91}, "level_above_valence_band_eV": {"HSE06": 2.43, "DD-r²SCAN": 2.98, "HISS": 2.9, "r²SCAN": 1.98}, "distance_between_the_minima_u½Å": {"HSE06": 1.7, "DD-r²SCAN": 1.65, "HISS": 1.71, "r²SCAN": 1.18}, "longest_move_of_an_atom_Å": {"HSE06": 0.3, "DD-r²SCAN": 0.27, "HISS": 0.28, "r²SCAN": 0.18}, "part_of_each_relaxation_energy_from_ions_beyond_the_cell_eV": 0.2, "states": [{"charge": -1, "net_spin_μB": 2, "structure_in_HSE06": "One Y lies 0.44 Å from a 4-fold site of Al, with 5 N at 2.10 to 2.59 Å. A 4-fold site of Al is empty, 2.65 Å from the Y.", "relaxation_energy_eV": {"HSE06": 0.7, "DD-r²SCAN": 0.82, "HISS": 0.91, "r²SCAN": 0.52}, "phonon_energy_meV": {"HSE06": 42, "DD-r²SCAN": 46, "HISS": 46, "r²SCAN": 46}, "Huang_Rhys_factor": {"HSE06": 14.0, "DD-r²SCAN": 15.0, "HISS": 17.0, "r²SCAN": 8.8}}, {"charge": -2, "net_spin_μB": 1, "structure_in_HSE06": "One Y lies 0.46 Å from a 4-fold site of Al, with 5 N at 2.05 to 2.56 Å. A 4-fold site of Al is empty, 2.64 Å from the Y.", "relaxation_energy_eV": {"HSE06": 0.75, "DD-r²SCAN": 0.86, "HISS": 0.92, "r²SCAN": 0.55}, "phonon_energy_meV": {"HSE06": 40, "DD-r²SCAN": 45, "HISS": 46, "r²SCAN": 51}, "Huang_Rhys_factor": {"HSE06": 15.0, "DD-r²SCAN": 16.0, "HISS": 18.0, "r²SCAN": 8.5}}], "electron_capture": {"reaction": "Y_Al–v_Al(-1) + e⁻ → Y_Al–v_Al(-2)", "centre": "repulsive", "energy_released_eV": {"HSE06": 3.16, "DD-r²SCAN": 3.67, "HISS": 3.71, "r²SCAN": 2.93}, "barrier_rests_on_an_extended_curve_in": "HSE06, DD-r²SCAN, HISS and r²SCAN", "barrier_on_the_curves_eV": {"HSE06": 2.16, "DD-r²SCAN": "over 2.5", "HISS": 2.28, "r²SCAN": "over 2.5"}, "Marcus's_barrier_eV": {"HSE06": 2.05, "DD-r²SCAN": 2.38, "HISS": 2.13, "r²SCAN": "over 2.5"}, "emitted_light_eV": {"HSE06": 2.42, "DD-r²SCAN": 2.8, "HISS": 2.79, "r²SCAN": 2.38}, "its_width_at_0_K_eV": {"DD-r²SCAN": 0.53, "HISS": 0.55, "r²SCAN": 0.44}, "absorbed_light_that_frees_the_carrier_eV": {"HSE06": 3.86, "DD-r²SCAN": 4.48, "HISS": 4.62, "r²SCAN": 3.45}, "doubts_on_the_cross_section": "In HSE06 the capture releases over three times its relaxation energy, where one vibration gives far too little, and other routes usually take over.", "direct_multiphonon_cross_section_at_300_K_cm²": {"HSE06": "under 1e-24", "DD-r²SCAN": "under 1e-24", "HISS": "under 1e-24", "r²SCAN": "under 1e-24"}, "in_HSE06": {"coupling_eV_per_u½Å": 0.021, "coupling_taken_at": "Y_Al–v_Al(-2)", "Sommerfeld_factor_at_300_K": 0.0077}}, "hole_capture": {"reaction": "Y_Al–v_Al(-2) + h⁺ → Y_Al–v_Al(-1)", "centre": "attractive", "energy_released_eV": {"HSE06": 2.43, "DD-r²SCAN": 2.98, "HISS": 2.9, "r²SCAN": 1.98}, "barrier_rests_on_an_extended_curve_in": "HSE06, DD-r²SCAN, HISS and r²SCAN", "barrier_on_the_curves_eV": {"HSE06": "1.4 to 2.2, by where the extension begins", "DD-r²SCAN": 2.1, "HISS": 1.28, "r²SCAN": 1.61}, "Marcus's_barrier_eV": {"HSE06": 1.01, "DD-r²SCAN": 1.37, "HISS": 1.08, "r²SCAN": 0.98}, "emitted_light_eV": {"HSE06": 1.73, "DD-r²SCAN": 2.17, "HISS": 1.99, "r²SCAN": 1.46}, "its_width_at_0_K_eV": {"HSE06": 0.45, "DD-r²SCAN": 0.47, "HISS": 0.53, "r²SCAN": 0.43}, "absorbed_light_that_frees_the_carrier_eV": {"HSE06": 3.18, "DD-r²SCAN": 3.84, "HISS": 3.83, "r²SCAN": 2.53}, "doubts_on_the_cross_section": "An attractive centre often captures much faster through its hydrogen-like states.", "direct_multiphonon_cross_section_at_300_K_cm²": {"DD-r²SCAN": 2.4e-24, "HISS": 9.9e-22, "r²SCAN": 2.4e-20}, "its_range_among_the_hybrids_in_decades": 2.6, "in_HSE06": {"coupling_eV_per_u½Å": 0.078, "coupling_taken_at": "Y_Al–v_Al(-2)", "Sommerfeld_factor_at_300_K": 32.0}}, "agreement_between_methods": {"the_level_lies": {"in the gap's lower half": "HSE06, DD-r²SCAN, HISS and r²SCAN"}, "the_lower_barrier_on_the_curves_is": {"the hole's": "DD-r²SCAN, HISS and r²SCAN"}, "the_electron's_capture_is": {"inverted": "HSE06, DD-r²SCAN, HISS and r²SCAN"}, "the_hole's_capture_is": {"inverted": "HSE06, DD-r²SCAN, HISS and r²SCAN"}, "range_of_λ_among_the_hybrids_as_percent_of_its_mean": 24}, "atoms_in_HSE06": {"orbital_that_takes_the_carrier": "By Löwdin's projections at x = 0.5 and one k-point, which can make like atoms differ, it has 57% on N4 (mostly p) and 19% on N1 (mostly p), and 3% on the half of the atoms that is furthest from the defect.", "bonds_and_near_distances_that_change_most_Å_from_-1_to_-2": ["N3–N1 3.161 → 3.418", "N1–N4 3.159 → 3.378", "N2–N1 3.442 → 3.618", "Al1–N4 1.884 → 1.798", "Al2–N4 1.863 → 1.793", "N4–Al3 1.861 → 1.792", "Al4–N9 1.924 → 1.990", "N1–Y1 2.100 → 2.054", "N8–Al1 1.874 → 1.913"], "shortest_distances_between_a_vacancy's_neighbours_Å": ["N–N 3.16 → 3.38 (3.07 in the perfect crystal)", "N–N 3.16 → 3.42 (3.07 in the perfect crystal)", "N–N 3.52 → 3.49 (3.11 in the perfect crystal)", "N–N 3.51 → 3.53 (3.11 in the perfect crystal)", "N–N 3.54 → 3.51 (3.11 in the perfect crystal)", "N–N 3.44 → 3.62 (3.07 in the perfect crystal)"], "columns": "atom | place at x = 0, in Å from the defect's middle | move to x = 1, in Å | moments at x = 0 and 1, in μB | Bader charges likewise", "nearest_atoms": ["Y1 | 0.71 -0.42 1.04 | 0.01 0.00 -0.02 | 0.01 0.00 | 2.02 2.01", "N1 | -1.09 0.64 0.88 | 0.04 -0.04 0.29 | 0.21 0.03 | -2.10 -2.23", "N2 | 1.04 -0.60 -1.52 | 0.01 -0.01 0.01 | 0.01 0.01 | -2.39 -2.39", "N3 | -2.47 -0.59 -1.68 | -0.01 -0.01 -0.01 | 0.67 0.71 | -1.81 -1.77", "N4 | -0.73 2.46 -1.68 | 0.00 -0.06 0.01 | 0.66 0.02 | -1.82 -2.41", "N5 | 2.63 0.57 0.77 | 0.01 0.01 0.00 | 0.00 0.00 | -2.37 -2.37", "N6 | 0.83 -2.58 0.76 | -0.01 -0.02 0.00 | 0.00 0.00 | -2.37 -2.38", "N7 | 0.82 -0.47 3.40 | 0.02 -0.01 0.00 | 0.00 0.00 | -2.40 -2.40", "N8 | -0.69 0.41 -4.08 | 0.00 0.01 -0.01 | 0.01 0.01 | -2.48 -2.48", "Al1 | -0.72 2.20 -3.55 | 0.00 0.02 0.09 | 0.03 0.00 | 2.48 2.48", "Al2 | 0.89 3.11 -1.01 | -0.08 -0.02 -0.03 | 0.03 0.00 | 2.48 2.48", "Al3 | -2.32 3.14 -0.99 | 0.08 -0.02 -0.04 | 0.03 0.00 | 2.49 2.48", "Al4 | -0.73 0.43 3.91 | -0.01 0.00 -0.10 | 0.00 0.00 | 2.48 2.48", "N9 | -0.73 0.43 5.83 | 0.00 0.00 -0.04 | 0.00 0.00 | -2.48 -2.48"]}, "curves_in_HSE06": {"columns": "x | Q in u½Å | the cell's energy in eV above its own minimum, of Y_Al–v_Al(-1) | of Y_Al–v_Al(-2). Brackets mark a point that the curve leaves out, as one charge's electrons are changing their state there or before it, and a dash one that wasn't obtained.", "points": ["-1.94 | -3.29 | 2.602 | –", "-1.44 | -2.45 | 1.409 | –", "-0.97 | -1.65 | 0.614 | –", "-0.50 | -0.84 | 0.155 | (0.909)", "0.00 | 0.00 | 0.000 | (0.545)", "0.25 | 0.42 | 0.036 | 0.318", "0.50 | 0.85 | 0.139 | 0.142", "0.75 | 1.27 | 0.298 | 0.035", "1.00 | 1.70 | 0.501 | 0.000", "1.50 | 2.54 | 0.985 | 0.140", "2.03 | 3.44 | (1.655) | 0.612", "2.53 | 4.30 | – | 1.441", "3.00 | 5.09 | – | 2.688"]}, "repeats": {"HSE06_in_72_sites_at_one_k_point": {"level_above_valence_band_eV": 2.46, "distance_u½Å": 1.2, "relaxation_energies_eV": [0.64, 0.72]}, "HSE06_in_320_sites_at_one_k_point": {"level_above_valence_band_eV": 2.44, "distance_u½Å": 1.76, "relaxation_energies_eV": [0.71, 0.73], "barriers_eV": {"hole": "1.4 to 2.2, by where the extension begins"}, "cross_sections_at_300_K_cm²": {"electron": "under 1e-24"}}}, "host_crystal": {"primitive_cell_Å": ["3.1071 0.0000 0.0000", "-1.5536 2.6908 0.0000", "0.0000 0.0000 4.9789"], "supercell_matrix": [[-4, 0, 0], [1, -2, 2], [2, 5, 0]], "nearest_image_Å": 12.4, "means_over_directions_in_r²SCAN": {"optical_permittivity": 4.24, "static_permittivity": 8.23, "mean_longitudinal_optical_phonon_meV": 113}, "masses_of_one_band_and_valley_in_HSE06": {"electron": {"density_of_states": 0.3, "harmonic_mean": 0.3}, "hole": {"density_of_states": 1.6, "harmonic_mean": 0.64}}}, "notes_on_the_results": {"notes_with_values_in_HSE06_unless_they_name_another_method": ["This Y_Al–v_Al(-2) lies 0.16 eV above the lowest that was found at that charge, and so is metastable. The level between the two charges' lowest states is at 2.27 eV from the valence band's edge.", "In HSE06 the carrier changes its orbital on the defect between the minima. The curves keep to one orbital, so barriers beyond that change are less sure."]}, "run_times": ["HSE06 relaxation and search for lower electronic states in our DFT code, 4 runs (159 atoms): 21 to 28 s each on one H100.", "HSE06 in our DFT code: both charges' relaxations, the points of both curves, and the searches for lower electronic states, 3 runs (71 to 319 atoms): 81 to 364 s each on one H100.", "HSE06 relaxation of the perfect supercell, and band edges in the primitive cell, in our DFT code, 3 runs (72 to 320 atoms): 11 to 24 s each on one H200.", "HSE06 electron–phonon couplings with the band edges in our DFT code, 2 runs (159 to 319 atoms): 130 to 327 s each on one H100.", "DD-r²SCAN in our DFT code: both charges' relaxations, the points of both curves, and the searches for lower electronic states (159 atoms): 176 s on one H100.", "DD-r²SCAN relaxation of the perfect supercell, and band edges in the primitive cell, in our DFT code (160 atoms): 17 s on one H200.", "HISS in our DFT code: both charges' relaxations, the points of both curves, and the searches for lower electronic states (159 atoms): 178 s on one H100.", "HISS relaxation of the perfect supercell, and band edges in the primitive cell, in our DFT code (160 atoms): 34 s on one H200.", "r²SCAN in our DFT code: both charges' relaxations, the points of both curves, and the searches for lower electronic states (159 atoms): 885 s on 32 vCPUs (AMD EPYC 9755).", "r²SCAN relaxation of the perfect supercell, and band edges in the primitive cell, in our DFT code (160 atoms): 12 s on one H200.", "HSE06 search for the two states' crossing in all coordinates, in our DFT code (159 atoms): 703 s on one H100.", "two points in the RPA on HSE06's orbitals in our DFT code, in the small cell, 2 runs (71 atoms): 131 to 133 s each on one H100."]}